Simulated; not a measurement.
{"step": "Ir(MeCp)(chd)* → Ir(chd)* + (MeCp)*", "covered_by": "H*, 10 in the cell, or 5.5 a nm²", "abbreviations": {"MeCp": "methylcyclopentadienyl, C6H7", "chd": "1,3-cyclohexadiene, C6H8"}, "face": "Ir(211)", "about": "Part of a network of reactions for the thermal atomic layer deposition of Ir on itself. The slab was cut from the crystal at rev-vdW-DF2's lattice (a = 3.859 Å), and is 8.5 Å thick, with its lowest 50% of atoms held. It has (111) terraces three atoms wide, between (100) steps. In rev-vdW-DF2's tests of this slab with Cl, CO and an adatom, a finer k-mesh than the energies' moved an energy of adsorption by up to 0.008 eV (0.4%), a wider cell (where the site was the same) by 0.009 eV (0.5%), and more held layers by 0.02 eV (1.2%), where the percentages are of those energies' mean size.", "method": "Plane-wave PAW DFT in our DFT code. rev-vdW-DF2 made the structures and vibrations, from starts that learned potentials proposed, and r²SCAN+rVV10, optB88-vdW and RPBE are single points on those structures. optB88-vdW is close kin to rev-vdW-DF2, so their agreement shows little. RPBE has no dispersion, so it binds large fragments too weakly, to the slab and to each other. A star marks what is adsorbed. Energies are electronic, with no zero-point energy unless they say so. PET-MAD ran with D3 dispersion. The slab is Ir120, with its lowest 60 atoms held, in a cell of 1.82 nm² by 27.5 Å, with a dipole correction. Its k-mesh is 2×2 shifted for structures and 2×2 shifted for energies, which are extrapolated from a Gaussian smearing of 0.2 eV. Each energy had a search for lower electronic states. rev-vdW-DF2's also tested for a magnet, and the other methods have spin only where it found one. In a bond or a structure the slab's atoms are marked (s) and the layer's (l), and z is from the slab's highest atom under the layer alone. Atoms count as bonded within 1.22 times the sum of their covalent radii plus 0.1 Å, and hollows of different stacking aren't told apart. Wavenumbers are with the slab held still, so by the reduced mass the stretch of a bond to one of its atoms is too low, by up to about half where that atom is much the lighter. The layer is held still too, so the stretch of a heavy atom's bond to one of its light atoms can be several times too low. The layer's copies are spectators, and whatever the equation names is added to them. Every structure has that same count, which stay whole on the slab but are arranged anew, and its energy is taken against the layer alone, as its own search arranged it, which needn't be the lowest way. What is added can squeeze the spectators into the rest of a small cell, which can cost more than on a wide face at this coverage. Only a metal atom that is added, bare or in a complex, may bond to spectators, and not if one of its ligands is their like. Any other bond to one counts as another species, and so as another step. Whether such a layer would form, or last at a process's temperature, isn't tested here. Each reactant and product is at its lowest found, in a cell of its own with the whole layer. But Ir(MeCp)(chd)* was sought by landing the free molecule, so a lower form may lie behind a barrier. A path may pass through such a form, and the values still count from the given one.", "the_layer_alone_in_rev-vdW-DF2": {"copies_by_their_bonds": {"H to 2 Ir": 10}}, "search": "The learned potential PET-MAD began 32 scans, tried tops in 64 further arrangements of the spectators, and refined the lowest. DFT tried 3 of its lowest paths, and a lower one may exist. Moves between sites, of the spectators too, are taken to be faster than the step.", "known_errors": ["Against 15 barriers of small molecules on Ru, Rh, Ir and NiAl, derived from measurements (three are those of functionals that match molecular beams, one of them RPBE), the mean absolute error was 0.41 eV (46% of the mean size) in rev-vdW-DF2, 0.50 (55%) in r²SCAN+rVV10, 0.35 (39%) in optB88-vdW and 0.16 (18%) in RPBE. On average rev-vdW-DF2 put the 7 from the gas 0.56 eV (77%) too low, the 5 splittings on the surface 0.29 eV (31%) too low and the 3 recombinations 0.28 eV (22%) too high. In rev-vdW-DF2, 29 differences between them of over 0.2 eV (0.87 on average) were 58% off, and 86% had the right sign. So rev-vdW-DF2 missed our pass mark (0.2 eV and 25%, with differences under 50% off and 85% right in sign). RPBE met it. Trends between faces are barely tested. No measured case had a halogen, a precursor or a large ligand, or was on Mo or a silicide.", "In all 26 whole reactions that were checked against tabulated enthalpies (of metal halides, carbonyls and RuO₄), all four methods put the way from the gaseous precursor to the film too far uphill, by a mean 1.6 to 1.9 eV a molecule (47% to 57% of the mean size). Their spread doesn't show this error, and how it's shared among the steps is unknown.", "That check is of clean faces. Among spectators only two values were checked, water's binding among O on Ru and CO's barrier to burning among O on Rh (with 0.44 of a layer, against the measured 0.5), and the mean absolute error was 0.18 eV (20% of the mean size) in rev-vdW-DF2, 0.33 (37%) in r²SCAN+rVV10, 0.18 (21%) in optB88-vdW and 0.27 (30%) in RPBE. These are too few for a pass.", "A lower arrangement may exist. A fragment that is no step's reactant has seldom had such a start.", "Of 161 random states and tops on covered faces, a search twice as long from another seed found one lower by over 0.1 eV for 29 (18%), by 1.12 eV at most, and only a higher one for 25. It found one for 1 of the 2 that had none.", "In 14 random cases with no spin in the narrower cells, VASP's r²SCAN+rVV10 gave the saddles' heights over their two ends within 0.008 eV of this program's on average (1.0% of their mean size), and 0.04 eV at worst."], "outcome": "The top is a saddle that was converged on DFT's forces, with a negative curvature along its mode. DFT relaxations from its two sides gave the structures before and after it. Those could stop at 0.05 eV/Å, so either may be a shelf and no true minimum.", "top_above_the_reactants_eV": {"covered": {"rev-vdW-DF2": 0.18, "r²SCAN+rVV10": 0.12, "optB88-vdW": 0.23, "RPBE": 0.19, "range": "0.11 eV, 61% of their mean size (0.11 eV without RPBE)"}, "clean": {"r²SCAN+rVV10": 0.87, "optB88-vdW": 0.89, "RPBE": 0.74}}, "top_above_the_free_molecule_eV": {"covered": {"rev-vdW-DF2": -3.38, "r²SCAN+rVV10": -4.08, "optB88-vdW": -3.19, "RPBE": -0.22, "range": "3.86 eV, 142% of their mean size (0.89 eV without RPBE)", "signs": "agree"}, "clean": {"r²SCAN+rVV10": -4.71, "optB88-vdW": -3.88, "RPBE": -1.21}}, "rise_of_the_top_from_the_clean_face_eV": {"r²SCAN+rVV10": 0.64, "optB88-vdW": 0.69, "RPBE": 0.99, "signs": "agree"}, "entrance": "PET-MAD pressed the molecule through the layer onto the slab and lifted it off in several ways, and DFT relaxed only the highest point of the lowest one or two, with the height of its centre held and springs that keep its bonds from stretching far, which can raise it. A point whose layer then moved by over 0.8 Å is passed over, so the easiest way in may be lower. It lay 2.9 Å from the slab, and at -1.09 eV against the free molecule in rev-vdW-DF2. So no clear barrier over the gas was seen, but the potential may hide one further in. The layer moved by up to 0.6 Å in that relaxation, so a point further in may lie higher.", "rates": {"about": "By transition-state theory, at kT/h over the highest in free energy of the top and the two sides, with no tunnelling, diffusion or count of equivalent paths. Where two fragments meet, a constant is per site, and is to be multiplied by both coverages. The adsorbate's atoms vibrate harmonically on a rigid slab, with imaginary modes and those under 50 cm⁻¹ raised to that, which understates the entropy of what is loosely bound. They leave out the layer's own vibrations and the entropy of its arrangements. The products apart have no energy here, so no rise to them is counted.", "°C": [200, 300, 400], "forward": {"rev-vdW-DF2_zero_point_change_to_the_top_eV": -0.08, "rev-vdW-DF2_prefactor_over_the_top_at_300_°C_per_s": "1.6e+13", "log10_rate_constant_per_s": {"rev-vdW-DF2": [12.0, 12.3, 12.5], "r²SCAN+rVV10": [12.7, 12.8, 12.9], "optB88-vdW": [11.5, 11.8, 12.1], "RPBE": [11.9, 12.2, 12.4], "range": [1.2, 1.0, 0.8], "range_without_RPBE": [1.2, 1.0, 0.8]}}, "from_the_gas": {"about": "Of an ideal gas that is trapped at every collision, and then either leaves or takes this step, on 15 sites a nm². It assumes a free way to where the path begins, which may be a ready hole in the layer, so the real chance may be orders of magnitude lower.", "collisions_per_site_and_s_at_10_Pa": [4300.0, 3900.0, 3600.0], "log10_chance_per_collision_if_the_way_in_is_free": {"rev-vdW-DF2": [0.0, 0.0, 0.0], "r²SCAN+rVV10": [0.0, 0.0, 0.0], "optB88-vdW": [0.0, 0.0, 0.0], "RPBE": [-4.5, -4.9, -5.2], "range": [4.5, 4.9, 5.2], "range_without_RPBE": [0.0, 0.0, 0.0]}}}, "in_rev-vdW-DF2": {"apart": {"Ir(MeCp)(chd)*": "Ir to 5 Ir; C to 1 Ir (×6)"}, "along_the_path": {"before": {"eV_against_the_top_on_the_structures_mesh": -0.09, "parting_Ir1–C7_Å": 2.27, "bonded": "Ir to 5 Ir; C to 1 Ir (×7)"}, "top": {"eV_against_the_top_on_the_structures_mesh": 0.0, "parting_Ir1–C7_Å": 2.56, "bonded": "Ir to 5 Ir; C to 1 Ir (×7)"}, "after": {"eV_against_the_top_on_the_structures_mesh": -0.97, "parting_Ir1–C7_Å": 3.8, "bonded": "Ir to 5 Ir; C to 1 Ir (×8)"}}, "at_the_top": {"bonds_to_the_slab_Å": {"Ir1–Ir(s)": [2.58, 2.6, 2.6, 2.74, 2.77], "C6–Ir(s)": [2.2], "C9–Ir(s)": [2.14], "C11–Ir(s)": [2.17], "C13–Ir(s)": [2.24], "C15–Ir(s)": [2.18], "C17–Ir(s)": [2.29], "C27–Ir(s)": [2.17]}, "own_bonds_Å": {"C2–C6": 1.5, "C6–C7": 1.49, "C7–C9": 1.49, "C9–C11": 1.52, "C6–C13": 1.45, "C11–C13": 1.47, "C15–C17": 1.43, "Ir1–C19": 2.1, "C17–C19": 1.48, "C19–C21": 1.54, "C21–C24": 1.54, "C15–C27": 1.5, "C24–C27": 1.53}, "bader_charge_e": -0.22, "bader_charges_e": {"Ir1": 0.15, "C2": 0.03, "C6": -0.06, "C7": -0.12, "C9": -0.09, "C11": -0.09, "C13": -0.1, "C15": -0.09, "C17": -0.09, "C19": -0.13, "C21": 0.04, "C24": 0.05, "C27": -0.08}, "work_function_eV": {"the_layer_alone": 5.71, "with_it": 4.51}, "wavenumbers_cm-1": "130i 76 97 103 124 133 138 143 147 182 187 221 241 255 325 350 359 403 429 435 478 519 539 587 599 605 673 740 756 781 820 826 835 841 848 862 906 909 913 916 952 968 975 983 995 1005 1033 1057 1074 1121 1124 1165 1183 1190 1207 1220 1256 1272 1277 1296 1328 1338 1347 1355 1401 1414 1423 1424 1438 2885 2889 2914 2928 2931 2955 2962 2983 3009 3011 3021 3031 3031 3059 3088", "to_the_nearest_spectators_Å": ["H3–H(l) 2.55", "C27–H(l) 2.67", "C11–H(l) 2.78"], "structure_Å": "Ir1 0.00 0.00 0.74; C2 3.65 0.90 2.84; H3 3.09 1.75 2.41; H4 3.23 0.72 3.85; H5 4.70 1.20 2.95; C6 3.50 -0.33 2.00; C7 2.15 -0.93 1.79; H8 1.46 -0.75 2.63; C9 2.38 -2.34 1.38; H10 1.59 -3.07 1.61; C11 3.81 -2.71 1.77; H12 3.94 -3.54 2.47; C13 4.46 -1.42 2.05; H14 5.40 -1.35 2.61; C15 -3.21 0.10 2.01; H16 -4.22 0.50 2.18; C17 -2.08 0.90 2.34; H18 -2.21 1.95 2.60; C19 -0.81 0.23 2.67; H20 -0.09 0.94 3.13; C21 -0.91 -1.09 3.45; H22 -0.10 -1.78 3.16; H23 -0.75 -0.88 4.52; C24 -2.26 -1.81 3.27; H25 -2.12 -2.90 3.28; H26 -2.92 -1.56 4.12; C27 -3.00 -1.38 2.01; H28 -3.96 -1.92 1.93; Ir(s) -0.29 1.35 -1.45; Ir(s) 0.23 -1.38 -1.45; Ir(s) 2.12 0.44 -0.70; Ir(s) -2.52 0.86 0.09; Ir(s) -2.01 -1.79 0.12; Ir(s) 4.52 -0.41 0.05; Ir(s) 2.66 -2.26 -0.73; Ir(s) 5.04 -3.16 0.05; H(l) 4.09 3.69 1.09; H(l) -1.21 -3.11 1.06; H(l) 5.89 -4.40 1.05"}}, "notes": ["The two faces' tops are bound in unlike ways, so their difference includes a change of path."], "doubts": ["Some of these results are doubtful; see the notes after them."], "notes_on_the_results": {"doubts": ["Ir(MeCp)(chd)* has a ring that lies on the surface, and holds its Ir by only one carbon, so it's well on the way to splitting.", "Ir(MeCp)(chd)* on the clean face has a ring that lies on the slab, and holds its Ir by only one carbon, so it's well on the way to splitting.", "In rev-vdW-DF2 1 of 4 starts of Ir(MeCp)(chd)* on the clean face didn't stay as they were. The lowest of those became Ir(chd)* + (MeCp)*, 0.50 eV above the given state, which may be short-lived."]}, "run_times": ["a search for a fragment's layers with the learned potential PET-MAD (163 atoms): 3,599 s on 16 vCPUs (AMD EPYC).", "anneals by molecular dynamics, and relaxations with a learned potential, and not DFT (130 atoms): 64 s on one shared H100.", "relaxations with a learned potential, and not DFT (130 atoms): 1 s on one shared H100.", "rev-vdW-DF2 relaxation of a slab in our DFT code, 4 runs (130 atoms): 131 to 173 s each on 16 vCPUs (AMD EPYC).", "rev-vdW-DF2 single point on a slab in our DFT code, with a search for lower electronic states, 4 runs (130 to 158 atoms): 123 to 1,318 s each on 16 vCPUs (AMD EPYC, Intel Xeon).", "a search for a fragment's poses with the learned potential PET-MAD (148 atoms): 3,500 s on 16 vCPUs (Intel Xeon).", "a search for a step's saddles with the learned potential PET-MAD, 2 runs (148 to 158 atoms): 1,986 to 1,996 s each on 16 vCPUs (Intel Xeon).", "a search for a fragment's poses among spectators with the learned potential PET-MAD (158 atoms): 1,722 s on 16 vCPUs (AMD EPYC).", "rev-vdW-DF2 search for a saddle and its ends in our DFT code, with the learned potential PET-MAD choosing the steps (158 atoms): 10,212 s on 16 vCPUs (Intel Xeon).", "r²SCAN+rVV10 single point on a slab in our DFT code, with a search for lower electronic states, 2 runs (130 to 158 atoms): 235 to 380 s each on 16 vCPUs (AMD EPYC, Intel Xeon).", "optB88-vdW single point on a slab in our DFT code, with a search for lower electronic states, 2 runs (130 to 158 atoms): 80 to 111 s each on 16 vCPUs (AMD EPYC).", "RPBE single point on a slab in our DFT code, with a search for lower electronic states, 2 runs (130 to 158 atoms): 65 to 121 s each on 16 vCPUs (AMD EPYC, Intel Xeon).", "rev-vdW-DF2 force constants of an adsorbate by finite differences in our DFT code, 5 runs (158 atoms): 1,311 to 2,934 s each on 16 vCPUs (AMD EPYC, Intel Xeon)."]}